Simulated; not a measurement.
{"material": "amorphous SiO₂/largely crystalline HfO₂ with an oxide layer of Ho, at 3.6×10¹⁴ cations/cm²", "family": "thinner and thicker dipole layers between amorphous silica and largely crystalline hafnia", "design": {"dopant": "Ho", "codopant": null, "share": 50, "cations": 4}, "added_cations_1e14_per_cm2": {"Ho": 3.63}, "method": "Learned potentials made this structure. NEP89 quenched the two films, and PET-MAD relaxed them, and then, with every mass set to 25 u, melted the middle of the stack at 5000 K, held it at 3200 K for 4.5 ps, cooled it to 1400 K in 9 ps and then to 100 K, and relaxed it. r²SCAN in our DFT code at 500 eV (PAW, Γ point, dipole correction) then relaxed it for up to 12 steps, towards 0.12 eV/Å. Atoms tagged 0 stayed where the potentials put them, and those tagged 2 moved as one body. The undoped stacks' and crystalline oxides' values were calculated beforehand in our DFT code, with the same PAW files. A threshold shift is the vacuum step of a blank, which is the same stack with a layer of HfO₂, less this stack's. The learned potential is poor for open 4f shells, so it melted Y in place of Ho, and only the DFT relaxation tells the two apart. There Ho is trivalent, with its 4f electrons held in the core, so their levels are left out of the gap. The blank's layer has as many cations as this one. What HSE06 adds to the blank is taken from a blank with eight. No cell was tested for whether bonds still join the silica to the hafnia.", "check_against_measurements": "At this dose the method failed its check. With La, Al and Y, mean shifts from the blank were 0.165 V off, where predicting no shift gives 0.166, though the three came out in the measured order. From the stack with no layer, which wasn't the check's zero, they were 0.05 V off. The measured values were interpolated or scaled from other doses, and the other elements and quantities are unchecked at this one. No measured shift was compared for Ho.", "limits": "There is no silicon channel, gate metal or fixed charge, and the layer was put at the interface by hand. The potentials have no explicit long-range electrostatics. PET-MAD's energies favour large dipoles more than r²SCAN's do, so it probably exaggerates differences between layers. The slab's free faces can set its gap. The melt's height is fixed by an assumed volume for each oxide, which the added thickness mostly repeats.", "note": "This is one small glass. Its step scatters from glass to glass by 0.6 to 1.2 V, depending on the layer, so only the mean of many is a prediction. A state's shares are as our DFT code divides it among the atoms, and another division would give other shares.", "caution": "Some of these results are doubtful; see the notes after them.", "zero_of_the_shifts": "The blank only adds HfO₂ to HfO₂, which should shift nothing, yet its vacuum step lies 0.21 ± 0.05 V from that of the stack with no layer, for an unknown cause. So the zero of these shifts is unsure by about that much, and those from the blank were mostly more negative than the measured ones. This layer's mean shift is negative from the blank and positive from the stack with no layer, so the calculation doesn't show which way it moves a threshold.", "threshold_shift_of_all_cells_V": {"mean": -0.063, "standard_error": 0.062, "cells": 128, "mean_from_the_stack_with_no_layer": 0.15}, "r2SCAN": {"vacuum_step_hafnia_less_silica_eV": -1.281, "slab_gap_eV": 4.288, "highest_filled_state_shares": {"O": 0.95, "Si": 0.0, "Hf": 0.03, "Ho": 0.01}, "lowest_empty_state_shares": {"O": 0.39, "Si": 0.0, "Hf": 0.61, "Ho": 0.0}, "threshold_shift_V": 0.603, "largest_force_left_eV_per_angstrom": 0.059, "dopants": {"Ho": {"effective_coordination_number": 4.55, "oxygen_bond_angstrom": 2.192, "share_of_its_oxygens_on_Si": 0.25, "share_of_its_oxygens_on_Hf": 0.81}}, "Si_O_Si_bridges": 45, "oxygens_on_one_Si": 6, "O_O_bonds": 0}, "structure_from_the_learned_potentials": {"cell_angstrom": [10.5, 10.5, 28.0], "elements": "O Si O Si O O O O O O Si O Si O O O O Si O Si O O O Si O O Si O O O O Si Si Si O O Si O Si O O O O O O O Si Si Si O Si O Si Si O Si O O O O Si O Si Si O O O O O O Si O O Hf O O O O O O O Hf O O Hf O O Hf Hf Hf Hf O O O O O Hf O O O O O Hf O Hf Hf Hf O Hf O Hf Hf O O O Hf O Hf Hf O O O O Hf O O O O O O Hf O O Hf O O Hf O O Hf Hf O O O O Ho O O Ho O Ho O Ho O", "tags": "1000110001011011010110111001100111110001110011100010011110000100000001001121121222111222111222112121122121211221121121122122122221122211211222111111111111", "positions_angstrom": [[1.305, 2.894, 10.462], [8.499, 0.38, 6.527], [6.005, 5.307, 8.119], [9.253, 5.872, 7.062], [7.325, 2.57, 12.047], [7.035, 3.999, 9.976], [2.183, 1.842, 8.307], [8.112, 10.235, 7.97], [0.698, 2.908, 6.387], [6.427, 9.122, 9.683], [9.8, 2.844, 7.234], [10.086, 6.193, 10.661], [0.97, 1.727, 9.413], [5.594, 0.103, 7.5], [3.111, 3.558, 12.246], [8.701, 0.506, 11.258], [1.512, 9.627, 7.976], [6.529, 8.116, 10.96], [10.091, 1.973, 8.571], [9.116, 7.25, 9.894], [4.442, 3.913, 9.948], [7.318, 10.379, 5.515], [6.615, 1.092, 9.83], [4.103, 4.517, 11.416], [6.276, 0.351, 12.48], [7.854, 5.862, 6.229], [1.434, 7.113, 6.212], [10.48, 9.752, 12.586], [2.804, 8.245, 9.931], [1.994, 0.681, 5.947], [9.397, 4.352, 7.6], [10.027, 10.081, 11.08], [6.608, 9.666, 13.577], [1.531, 3.143, 12.048], [10.167, 6.551, 13.304], [7.03, 8.506, 12.468], [5.011, 2.874, 6.312], [5.503, 6.865, 6.011], [4.252, 7.87, 6.019], [7.615, 7.019, 10.473], [5.052, 7.563, 11.165], [0.687, 0.374, 10.258], [9.069, 6.907, 8.325], [4.816, 9.271, 5.303], [9.644, 8.741, 10.224], [2.793, 8.04, 12.556], [7.096, 4.092, 11.586], [2.5, 8.381, 8.368], [2.096, 2.129, 6.703], [8.59, 2.023, 6.504], [3.442, 7.479, 11.229], [5.71, 4.23, 5.731], [5.738, 3.947, 8.995], [9.895, 5.471, 12.084], [8.335, 4.944, 12.201], [7.202, 1.098, 11.366], [0.503, 4.367, 12.382], [1.685, 7.072, 7.832], [0.053, 6.23, 6.094], [9.991, 10.393, 6.221], [1.025, 9.971, 6.446], [3.252, 5.862, 11.179], [6.66, 10.376, 8.682], [6.28, 5.552, 6.518], [3.852, 8.416, 7.486], [5.303, 1.534, 5.43], [3.381, 3.003, 6.278], [5.571, 2.79, 7.856], [1.128, 8.597, 5.618], [1.291, 10.128, 15.058], [5.718, 0.02, 5.877], [2.946, 6.941, 5.527], [0.168, 2.951, 15.762], [8.245, 9.032, 16.28], [6.367, 9.168, 20.877], [6.417, 9.79, 17.061], [0.975, 7.893, 18.451], [6.364, 3.921, 20.878], [9.777, 10.358, 16.854], [8.117, 3.595, 22.689], [8.116, 8.847, 22.69], [4.614, 5.036, 21.172], [7.903, 10.081, 14.529], [1.161, 0.232, 18.754], [9.693, 1.087, 18.514], [9.865, 9.17, 20.873], [1.123, 1.153, 22.636], [8.115, 10.284, 21.163], [1.033, 3.956, 17.242], [3.145, 1.089, 18.53], [9.36, 6.275, 15.129], [9.868, 1.195, 20.682], [4.617, 1.153, 22.636], [2.863, 3.922, 20.879], [5.361, 9.241, 14.554], [7.902, 1.863, 17.64], [4.617, 10.283, 21.164], [5.567, 7.049, 16.41], [1.114, 3.593, 22.697], [10.269, 8.029, 15.812], [4.528, 7.816, 18.47], [6.366, 6.446, 20.687], [2.865, 7.699, 22.268], [2.708, 7.921, 16.475], [2.865, 2.446, 22.264], [4.371, 3.978, 17.241], [9.866, 2.449, 22.264], [4.522, 5.289, 18.973], [1.27, 9.362, 16.929], [1.111, 8.846, 22.691], [1.116, 5.034, 21.171], [9.827, 6.648, 18.633], [7.794, 7.395, 15.109], [2.868, 1.199, 20.676], [4.663, 10.418, 19.146], [2.776, 6.714, 18.412], [4.611, 3.593, 22.692], [6.204, 6.537, 18.378], [4.603, 8.809, 16.43], [9.869, 3.918, 20.878], [8.108, 1.156, 22.634], [1.064, 5.331, 19.041], [1.122, 6.406, 22.64], [1.114, 10.286, 21.163], [8.142, 7.648, 17.912], [2.87, 6.449, 20.684], [2.864, 9.174, 20.882], [9.865, 6.445, 20.687], [8.117, 6.405, 22.642], [2.698, 5.261, 17.022], [6.415, 0.754, 18.482], [6.364, 1.196, 20.678], [4.617, 8.843, 22.69], [6.366, 7.697, 22.268], [10.193, 2.99, 18.394], [8.169, 10.377, 19.141], [9.866, 7.701, 22.266], [6.332, 4.829, 17.247], [8.189, 5.316, 19.047], [6.364, 2.448, 22.262], [8.118, 5.035, 21.169], [4.616, 6.403, 22.646], [8.12, 4.697, 15.154], [2.597, 2.78, 17.643], [3.158, 10.333, 17.006], [6.134, 5.546, 14.935], [5.009, 2.183, 18.032], [1.139, 1.931, 12.977], [8.322, 3.902, 17.239], [4.693, 4.081, 15.356], [10.438, 1.166, 14.47], [5.627, 4.685, 12.166], [1.115, 8.416, 13.738], [10.03, 5.493, 16.933]]}, "structure_after_r2SCAN": {"cell_angstrom": [10.5, 10.5, 28.0], "elements": "O Si O Si O O O O O O Si O Si O O O O Si O Si O O O Si O O Si O O O O Si Si Si O O Si O Si O O O O O O O Si Si Si O Si O Si Si O Si O O O O Si O Si Si O O O O O O Si O O Hf O O O O O O O Hf O O Hf O O Hf Hf Hf Hf O O O O O Hf O O O O O Hf O Hf Hf Hf O Hf O Hf Hf O O O Hf O Hf Hf O O O O Hf O O O O O O Hf O O Hf O O Hf O O Hf Hf O O O O Ho O O Ho O Ho O Ho O", "tags": "1000110001011011010110111001100111110001110011100010011110000100000001001121121222111222111222112121122121211221121121122122122221122211211222111111111111", "positions_angstrom": [[1.309, 2.866, 10.457], [8.499, 0.38, 6.527], [6.005, 5.307, 8.119], [9.253, 5.872, 7.062], [7.313, 2.531, 12.037], [7.046, 3.953, 9.95], [2.183, 1.842, 8.307], [8.112, 10.235, 7.97], [0.698, 2.908, 6.387], [6.45, 9.08, 9.623], [9.8, 2.844, 7.234], [10.152, 6.135, 10.56], [0.968, 1.71, 9.406], [5.594, 0.103, 7.5], [3.148, 3.455, 12.228], [8.666, 0.475, 11.236], [1.512, 9.627, 7.976], [6.539, 8.066, 10.884], [10.091, 1.973, 8.571], [9.138, 7.213, 9.885], [4.451, 3.921, 9.95], [7.318, 10.379, 5.515], [6.585, 1.081, 9.813], [4.114, 4.467, 11.437], [6.187, 0.336, 12.403], [7.854, 5.862, 6.229], [1.434, 7.113, 6.212], [10.439, 9.7, 12.539], [2.8, 8.194, 9.927], [1.994, 0.681, 5.947], [9.397, 4.352, 7.6], [9.995, 10.056, 11.039], [6.533, 9.636, 13.47], [1.556, 3.073, 12.046], [10.163, 6.544, 13.152], [7.022, 8.514, 12.365], [5.011, 2.874, 6.312], [5.503, 6.865, 6.011], [4.252, 7.87, 6.019], [7.645, 6.962, 10.468], [5.073, 7.476, 11.06], [0.66, 0.353, 10.236], [9.069, 6.907, 8.325], [4.816, 9.271, 5.303], [9.64, 8.71, 10.196], [2.859, 8.04, 12.541], [7.131, 4.046, 11.553], [2.5, 8.381, 8.368], [2.096, 2.129, 6.703], [8.59, 2.023, 6.504], [3.469, 7.437, 11.213], [5.71, 4.23, 5.731], [5.738, 3.947, 8.995], [9.968, 5.408, 11.98], [8.424, 4.859, 12.083], [7.166, 1.071, 11.342], [0.594, 4.359, 12.364], [1.685, 7.072, 7.832], [0.053, 6.23, 6.094], [9.991, 10.393, 6.221], [1.025, 9.971, 6.446], [3.257, 5.817, 11.262], [6.66, 10.376, 8.682], [6.28, 5.552, 6.518], [3.852, 8.416, 7.486], [5.303, 1.534, 5.43], [3.381, 3.003, 6.278], [5.571, 2.79, 7.856], [1.128, 8.597, 5.618], [1.224, 10.014, 14.89], [5.718, 0.02, 5.877], [2.946, 6.941, 5.527], [-0.112, 2.789, 15.551], [8.139, 8.956, 16.116], [6.262, 8.997, 20.569], [6.302, 9.636, 16.846], [0.873, 7.723, 18.224], [6.26, 3.75, 20.57], [9.705, 10.276, 16.58], [8.012, 3.424, 22.381], [8.012, 8.676, 22.382], [4.51, 4.865, 20.864], [7.824, 10.077, 14.405], [1.049, 0.084, 18.492], [9.582, 0.982, 18.235], [9.761, 8.998, 20.565], [1.018, 0.982, 22.328], [8.01, 10.113, 20.855], [0.903, 3.796, 16.944], [3.047, 0.961, 18.239], [9.222, 6.245, 14.902], [9.764, 1.024, 20.374], [4.512, 0.982, 22.328], [2.758, 3.752, 20.571], [5.28, 9.168, 14.391], [7.786, 1.745, 17.372], [4.512, 10.112, 20.856], [5.442, 6.883, 16.147], [1.009, 3.422, 22.389], [10.178, 7.927, 15.643], [4.437, 7.636, 18.217], [6.261, 6.275, 20.379], [2.76, 7.528, 21.96], [2.595, 7.762, 16.245], [2.76, 2.275, 21.956], [4.241, 3.813, 16.906], [9.761, 2.278, 21.956], [4.408, 5.098, 18.657], [1.162, 9.226, 16.74], [1.007, 8.675, 22.383], [1.011, 4.863, 20.863], [9.73, 6.48, 18.344], [7.68, 7.381, 14.888], [2.764, 1.028, 20.368], [4.559, 10.271, 18.846], [2.675, 6.536, 18.118], [4.507, 3.422, 22.384], [6.109, 6.33, 18.086], [4.5, 8.661, 16.24], [9.764, 3.747, 20.57], [8.004, 0.985, 22.326], [0.962, 5.152, 18.733], [1.017, 6.235, 22.332], [1.01, 10.114, 20.855], [8.036, 7.477, 17.654], [2.766, 6.278, 20.376], [2.76, 9.003, 20.574], [9.761, 6.274, 20.379], [8.013, 6.234, 22.334], [2.576, 5.097, 16.71], [6.304, 0.638, 18.214], [6.259, 1.025, 20.37], [4.512, 8.672, 22.382], [6.262, 7.526, 21.96], [10.078, 2.876, 18.133], [8.071, 10.225, 18.824], [9.761, 7.53, 21.958], [6.228, 4.64, 16.926], [8.085, 5.129, 18.726], [6.259, 2.277, 21.954], [8.013, 4.864, 20.861], [4.511, 6.232, 22.338], [8.005, 4.656, 14.87], [2.465, 2.594, 17.259], [3.055, 10.163, 16.77], [6.007, 5.418, 14.684], [4.872, 2.029, 17.725], [1.092, 1.866, 12.938], [8.248, 3.752, 16.883], [4.569, 3.952, 15.032], [10.298, 0.964, 14.29], [5.667, 4.654, 12.159], [1.104, 8.319, 13.621], [9.932, 5.357, 16.628]]}, "notes_on_the_results": {"known_limit": "Where our DFT code holds a lanthanide's 4f shell in the core, it uses pslibrary's PAW files with an added f projector. That projector was set by agreement with VASP, so a repeat in VASP isn't wholly independent. "}, "run_times": ["melt and quench of 2 cells with the learned potential PET-MAD, 64 runs (154 atoms): 1,901 to 5,498 s each on 4 vCPUs (AMD EPYC, Intel Xeon).", "r²SCAN relaxation in our DFT code, 128 runs (154 atoms): 103 to 530 s each on 16 vCPUs (AMD EPYC, Intel Xeon).", "HSE06 single point in our DFT code, 4 runs (154 atoms): 610 to 1,066 s each on 16 vCPUs (AMD EPYC, Intel Xeon)."]}